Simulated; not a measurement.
{"formula": "YAuGa3", "space_group": "I-4m2", "property": "electric field gradients and quadrupole couplings", "method": {"name": "r²SCAN", "program": "dft", "known_error": "These runs use's own PAW data, which differ from the ground state's."}, "notes": ["The gradients are for atoms at rest. Vzz is the tensor's principal value of largest size. A coupling is the size of eQVzz/h, for the isotope's tabulated quadrupole moment Q (Stone, IAEA, INDC(NDS)-0833, 2021). A site's number counts its element's sites in the structure's order.", "Spin–orbit coupling is left out, which can move the gradients at and beside Au. In our tests it moved some heavy elements' by next to nothing, and Bi's in Bi₂Se₃ by over half."], "caution": "Some of these results are doubtful; see the notes after them.", "values": {"sites": {"Y": {"Vzz_1e21_V_per_m2": 2.11, "asymmetry": 0.0}, "Au": {"Vzz_1e21_V_per_m2": -15.2, "asymmetry": 0.0, "Vzz_axis": "along c", "isotope": "197Au", "quadrupole_coupling_size_MHz": 201, "highest_NQR_line_MHz": 101}, "Ga1": {"Vzz_1e21_V_per_m2": -5.0, "asymmetry": 0.0, "isotope": "69Ga", "quadrupole_coupling_size_MHz": 20.7, "highest_NQR_line_MHz": 10.3}, "Ga2": {"Vzz_1e21_V_per_m2": 1.84, "asymmetry": 0.12, "isotope": "69Ga", "quadrupole_coupling_size_MHz": 7.59, "highest_NQR_line_MHz": 3.8}}}, "structure": {"cell": {"a": 4.179, "c": 10.807}, "sites": [["Y", "2a", 0, 0, 0], ["Au", "2c", 0, 0.5, 0.25], ["Ga", "2d", 0, 0.5, 0.75], ["Ga", "4e", 0, 0, 0.3893]], "relaxed_in": "r²SCAN", "starting_structure": "a guess, made by putting other elements into a known structure and scaling its cell"}, "ground_state": {"method": "r²SCAN", "program": "dft", "energy_above_hull_meV_per_atom": 19, "magnetic_order": "none"}, "notes_on_the_results": {"notes": ["By Löwdin's projections in the DFT code, Au's d orbitals hold 9.56 electrons, and dxy + dx²−y² − (dxz + dyz)/2 − dz² is +0.02, with z along the axis of Vzz. These counts move charge from anions to cations, so they compare only between sites with like neighbours, and to about 0.03 electron. A positive imbalance makes Vzz more positive, but uneven p orbitals, which aren't counted, often outweigh it.", "The gradient at Au is less sure than the known error says. Those of linear gold(I) were 11 to 38% too small, and those of square-planar gold(III) up to 1.9 mm/s off, most of all where the measured one is near zero.", "At Y, Ga1 and Ga2, a coarser mesh of k-points may change the gradient by up to a quarter, or by 0.04 × 10²¹ V/m² where it is small.", "The remaining notes are on the crystal's structure and ground state.", "The crystal lies 19 meV per atom above another structure of this formula, one built by analogy with a form of SmAuGa₃, in space group I4mm."]}, "run_times": {"this_property": ["r²SCAN single point with electric field gradients (5 atoms, 4,000 k-points): 27 s on 4 vCPUs (Intel Xeon).", "r²SCAN single point with electric field gradients on a coarser k-mesh as a check (5 atoms, 1,944 k-points): 32 s on 4 vCPUs (Intel Xeon).", "r²SCAN single point (5 atoms, 864 k-points): 16 s on 4 vCPUs (Intel Xeon).", "Together these used 5.0 vCPU-minutes."]}}